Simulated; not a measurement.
{"formula": "K2RuTe3O12", "space_group": "R-3m", "property": "relaxed structure and formation energy", "method": {"name": "r²SCAN", "program": "our DFT code", "known_error": "On oxides and halides in our tests, it missed measured formation enthalpies by 0.07 eV per atom and volumes by 1% on average. Its competing phases and elements may have used any of our builds. Put on one zero, their energies agreed within 0.13 meV per atom in nine of ten, but about one magnetic run in fifty ended in another state."}, "notes": ["A learned potential took the relaxation's first steps, and DFT finished it. No distortion of lower symmetry was looked for, except any that an order of spins or orbitals brings, so the crystal may be unstable against one.", "The values with spin–orbit coupling rest on a further run, with no atom moved and the spins started along c. All the others leave it out. In our tests on six compounds, our DFT code and VASP differed by 0.01 eV per atom on average in the coupling's effect on the formation energy.", "The hull is built from a list of measured and predicted phases of these elements, in the same method. Most of those were relaxed by a learned potential and then loosely by DFT, which in a few left the potential's cell as it was.", "In our tests the cohesive energies of 22 transition metals missed by 0.4 eV per atom on average, and a compound carries its elements' errors in proportion.", "A label such as O1 counts that element's sites, in the structure's order.", "The formation energy is relative to bcc K, hcp Ru, trigonal Te and O₂ molecules.", "Our list of phases has no other structure of this formula, so none was compared.", "Its gap is called direct or indirect in the zone of the magnetic cell, which is twice as large as the crystal's primitive cell and folds its bands.", "The magnetic orders were compared without spin–orbit coupling, which is strong on Ru, and can change which is lowest.", "r²SCAN can choose the wrong magnetic order, or give one to a crystal that really has none."], "caution": "Some of these results are doubtful; see the notes after them.", "values": {"formation_energy_eV_per_atom": -1.308, "energy_above_hull_meV_per_atom": 0, "cohesive_energy_eV_per_atom": 4.02, "band_gap_eV": 0.95, "gap_is_direct": false, "least_direct_gap_eV": 0.97, "density_g_per_cm3": 4.87, "volume_Å3_per_atom": 14.3, "magnetic_order": "antiferromagnetic", "kind_of_order_is_decided_in_this_method": true, "net_moment_μB_per_formula_unit": 0.0, "formation_energy_with_spin_orbit_eV_per_atom": -1.296, "band_gap_with_spin_orbit_eV": 0.92, "dimensions_of_bonding": 3, "is_polar": false, "nearest_neighbours_Å": {"Te–O": 1.89, "Ru–O": 1.97, "K–O": 2.96}, "neighbours": {"K": "6 O (3 at 2.96 and 3 at 3.11 Å) [3 more O at 3.49 Å]", "Ru": "6 O at 1.97 Å [RuO₆ octahedron, angles 84 to 96°]", "Te": "6 O (2 at 1.89 and 4 at 1.94 Å) [TeO₆ octahedron, angles 86 to 94°]", "O1": "2 Te at 1.94 Å (136° apart) and 1 K at 3.11 Å", "O2": "1 Te at 1.89 Å, 1 Ru at 1.97 Å (Te–O–Ru 132°) and 1 K at 2.96 Å"}, "lowest_mixture_of_other_formulas": [{"formula": "KTe2O6", "space_group": "C2/m", "share_of_atoms": 0.5, "formation_energy_eV_per_atom": -1.263, "structure_is_from": "the Materials Project"}, {"formula": "KRuTeO6", "space_group": "Imma", "share_of_atoms": 0.5, "formation_energy_eV_per_atom": -1.284, "structure_is_by_analogy": true}], "energy_above_that_mixture_meV_per_atom": -34}, "structure": {"cell": {"a": 7.216, "c": 17.121}, "sites": [["K", "6c", 0, 0, 0.3699], ["Ru", "3a", 0, 0, 0], ["Te", "9d", 0.5, 0, 0.5], ["O", "18h", 0.1312, 0.8688, 0.1903], ["O", "18h", 0.1356, 0.8644, 0.9414]], "relaxed_in": "r²SCAN", "before_relaxation": {"source": "a guess, made by putting other elements into another crystal's structure, and relaxing or resizing it with learned potentials", "space_group": "R-3m", "cell": {"a": 7.243, "c": 17.275}, "sites": [["K", "6c", 0, 0, 0.3699], ["Ru", "3a", 0, 0, 0], ["Te", "9d", 0.5, 0, 0.5], ["O", "18h", 0.1313, 0.8687, 0.1922], ["O", "18h", 0.1332, 0.8668, 0.9414]]}}, "notes_on_the_results": {"notes": ["Through its 6 O, Ru shares corners with 6 Te. Through its 6 O, Te shares corners with 2 Ru and 4 Te (Te–O–Te 136°). That count leaves out K.", "The relaxed crystal is itself among the listed phases, one built by analogy with a form of K₂TiTe₃O₁₂.", "Without a U, the gap in r²SCAN of a compound with moments on an open d shell can be several times too narrow."]}, "run_times": {"relaxation_and_ground_state": ["The learned potential PET-MAD, first guess at the structure, which DFT may not use (18 atoms): 11 s on 4 vCPUs (Intel Xeon).", "Our DFT code, r²SCAN single point, 3 runs (18 atoms): from 7 s (4×4×4 k-mesh, light settings) to 17 s (50 k-points, spin-polarised) on 4 vCPUs (Intel Xeon), summing to 39 s.", "Our DFT code, r²SCAN single point, 7 runs (spin-polarised): from 6 s (36 atoms, 32 k-points, light settings) to 14 s (36 atoms, 98 k-points) on 16 vCPUs, summing to 61 s.", "Our DFT code, r²SCAN relaxation (18 atoms, 4×4×4 k-mesh, spin-polarised, 7 steps): 14 s on 16 vCPUs (Intel Xeon).", "Our DFT code, r²SCAN single point with band energies, 3 runs (36 atoms, spin-polarised): from 13 s (36 k-points, bands at 10 k-points) to 19 s (98 k-points, bands at 13 k-points) on 16 vCPUs (AMD EPYC), summing to 50 s.", "Our DFT code, r²SCAN+SOC single point with band energies (36 atoms, 36 k-points, bands at 10 k-points): 34 s on 16 vCPUs (AMD EPYC).", "Together these used 46 vCPU-minutes."]}}